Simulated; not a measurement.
{"title": "Infrared bands before and after a step. First ligand exchange, on hydroxylated α-Al₂O₃(0001), with 15.3 bridging OH per nm²: SiMe₂(NMe₂)₂ binds at O–H and loses NMe₂ as HNMe₂", "sort": "first ligand exchange", "process": "Steps of this sort occur in an inhibitor's adsorption for area-selective deposition. These molecules and this surface are one of many combinations that were calculated for comparison, and need not be a working process.", "equation": "O–H* + SiMe₂(NMe₂)₂ → O–SiMe₂(NMe₂)* + HNMe₂", "notation": "A star marks what is bound to the surface. Me is methyl and NMe₂ is dimethylamido.", "surface": "hydroxylated α-Al₂O₃(0001), with 15.3 bridging OH per nm²", "molecules": ["SiMe₂(NMe₂)₂, bis(dimethylamino)dimethylsilane", "HNMe₂, dimethylamine"], "series": [{"series": "on several surfaces: SiMe₂(NMe₂)₂ binds at X–H and loses NMe₂ as HNMe₂", "what_changes": "the surface", "here": "hydroxylated α-Al₂O₃(0001), with 15.3 bridging OH per nm²"}, {"series": "on hydroxylated α-Al₂O₃(0001), with 15.3 bridging OH per nm²: SiMe₂L₂ binds at O–H and loses L as HL", "what_changes": "the ligand L", "here": "NMe₂"}, {"series": "on hydroxylated α-Al₂O₃(0001), with 15.3 bridging OH per nm²: a precursor of Si binds at O–H and loses NMe₂ as HNMe₂", "what_changes": "the rest of the precursor", "here": "SiMe₂(NMe₂)₂"}, {"series": "on hydroxylated α-Al₂O₃(0001), with 15.3 bridging OH per nm²: SiMe₂(NMe₂)₂ loses one NMe₂ after another, the first as it arrives from the gas", "what_changes": "the number of ligands already lost", "here": 0}], "method": {"structures": "The slab was cut from the bulk crystal, with 4 Al–O₃–Al layers, of which the lowest is held. Each outer Al was replaced by three H. Its back is bare and relaxed. The cell has r²SCAN+rVV10's own lattice constants. A learned potential (or in a few steps a rule) proposed the step's product, and r²SCAN+rVV10 in our DFT code relaxed it and the surface before the step. Lower forms may exist. The periodic cell is 12.58 by 12.58 Å at 120°, with about 10 Å of vacuum along z. For this record each method relaxed all but the 35 held atoms again, in that same cell, by our quasi-Newton optimiser on VASP's forces, to 0.015 eV/Å unless a doubt says otherwise.", "dft": "Plane-wave PAW DFT in VASP 6.6.1, with a cutoff of 520 eV, the Γ point alone, Gaussian smearing of 0.01 eV, a dipole correction, and no spin unless a note says so. A value is r²SCAN+rVV10's unless it names another method.", "vibrations": "Each method's force constants are from central differences of its forces, at ±0.03 Å, or ±0.015 Å for an H on C, N, O, F or another H. Only the atoms whose positions are listed move: the added and the reacting groups, some other groups whose bond to H the step stretches, shortens or turns, and some of the atoms that hold them. The others are held in place, and atoms that a translation of the slab relates share their constants.", "bands": "A band gathers nearby modes with one assignment, and gives their summed intensity and their mean wavenumber, weighted by the intensities of r²SCAN+rVV10's modes. Another method's modes, and those with every moving H replaced by D, are matched by overlap, and left out where that is poor. Modes under 300 cm⁻¹ aren't given, nor the slab's own, nor most that are dark because like groups move out of phase. A band's coupling is the kinetic energy that the held neighbours would have as free masses, as a share of its own. It's stated from 4%, where the band is less sure, and the band is left out from 8%, or from 30% for a ligand's own motion. Some that are given still lie among the slab's own phonons, and would mix with them.", "assignments": "Our code makes the assignments, by each bond's share of the potential energy and the bends' kinetic energies. Shares are rough for bends, and for bonds in a ring or a bridge, so a name with a share under half is unsure too. “On” lists a group's bonded neighbours, and a dash says nothing of a bond's order. Symmetric and antisymmetric compare a bridge's bonds to like atoms, and otherwise the like bonds of the atom that is named first. A skeletal bend changes the directions of the named atom's bonds to heavy atoms. Its share is scaled down above 1100 cm⁻¹, where such motion is mostly recoil. A group is called hydrogen-bonded if its H points towards a C, N, O or F within 2.2 Å, and weakly so within 2.6 Å. Those limits are 2.3 and 2.9 Å for a heavier chalcogen or halogen, and 1.8 and 2.05 Å for a hydride. A force constant is the Cartesian one between the bond's two atoms, along the bond, and not a valence one.", "intensities": "An intensity is the usual double-harmonic one, per mole of cells, for only the named directions of the field. The normal one is from the slope of the whole cell's dipole, so it includes the slab's screening, and is that for a field in the vacuum. That slope is found from the forces in fields of ±0.1 V/Å in PBEsol, and otherwise from the displacements. The in-plane one sums both directions, from PBEsol's Born charges by perturbation theory, with no dipole correction. These are rough on so few k-points, and what their sum misses zero by is taken off the slab's own heavy atoms. ", "anharmonicity": "“With anharmonicity” is an estimate for stretches of H, which takes each bond as a Morse oscillator whose exponent is from DFT's forces at ±0.06 Å, with one exponent for all of a carbon's H. It's rough for hydrogen-bonded groups."}, "known_errors": ["Against 27 measured bands of groups on oxides and nitrides, mostly as powders or films, r²SCAN+rVV10's wavenumbers (with anharmonicity for stretches of H, and otherwise harmonic) are a median 1.5% off, or 27 cm⁻¹, with 11 too high. 25 are within 6%, and the worst is 9% off. Of 24 differences of 20 cm⁻¹ or more between like bands, 19 have the right sign, and their median error is 60%. 2 more measured bands couldn't be matched with a calculated one. 1 hadn't finished, and couldn't turn the verdict. That missed our marks, which were a median of 2.5%, nine in ten within 6%, four signs in five, and differences to 50%.", "Intensities weren't checked on surfaces. In 21 measured bands of 8 small gases, r²SCAN+rVV10's are a median 18% off, and lie between 0.7 and 1.6 times the measured ones, which are themselves unsure by 10 to 20%.", "The former's intensities of over 10 km/mol changed by a median of under 1% (at most 87%).", "The former's intensities of over 10 km/mol changed by a median 3% (at most 25%).", "Wavenumbers are unscaled, and are for this one structure at rest, with its periodic images moving in phase. Overtones, Fermi resonances, line widths, temperature, other conformers and sites, and coupling to groups that are held are all left out."], "before_the_step": {"moving_atoms": "H₄O₄", "modes_given": "8 of 24", "bands": [{"assignment": "O–H stretch of OH on two Al", "at": "O121 O122 O124", "modes": 3, "harmonic_per_cm": {"r²SCAN+rVV10": 3865, "rev-vdW-DF2": 3732, "PBEsol": 3757}, "with_anharmonicity_per_cm": 3678, "harmonic_with_D_per_cm": 2813, "bond_Å": {"r²SCAN+rVV10": 0.957, "rev-vdW-DF2": 0.968, "PBEsol": 0.968}, "force_constant_eV_per_Å2": 51.1}, {"assignment": "O–H stretch of OH on two Al", "at": "O114", "modes": 1, "harmonic_per_cm": {"r²SCAN+rVV10": 3806, "rev-vdW-DF2": 3672, "PBEsol": 3674}, "with_anharmonicity_per_cm": 3619, "harmonic_with_D_per_cm": 2769, "bond_Å": {"r²SCAN+rVV10": 0.961, "rev-vdW-DF2": 0.972, "PBEsol": 0.973}, "force_constant_eV_per_Å2": 49.2}, {"assignment": "bend of OH on two Al", "at": "O114", "modes": 1, "harmonic_per_cm": {"r²SCAN+rVV10": 931, "rev-vdW-DF2": 914, "PBEsol": 913}, "harmonic_with_D_per_cm": 706}, {"assignment": "bend of OH on two Al", "at": "O122 O124", "coupling_percent": 7, "modes": 2, "harmonic_per_cm": {"r²SCAN+rVV10": 807, "rev-vdW-DF2": 791, "PBEsol": 779}, "range_per_cm": [806, 818], "harmonic_with_D_per_cm": 637}, {"assignment": "bend of OH on two Al", "at": "O114 O121 O124", "coupling_percent": 7, "modes": 1, "harmonic_per_cm": {"r²SCAN+rVV10": 764, "rev-vdW-DF2": 749, "PBEsol": 738}, "harmonic_with_D_per_cm": 607}], "strongest_left_out_for_their_coupling": ["Al–O stretch of OH on two Al", "bend of OH on two Al", "symmetric Al–O stretch of OH on two Al", "skeletal bend at OH on two Al"], "agreement": "rev-vdW-DF2's wavenumbers lie a mean 2.5% below r²SCAN+rVV10's, and it agrees on the order of 4 of 4 pairs of bands 20 to 200 cm⁻¹ apart. PBEsol's wavenumbers lie a mean 3.0% below r²SCAN+rVV10's, and it agrees on the order of 4 of 4 pairs of bands 20 to 200 cm⁻¹ apart.", "positions_Å": "O114 1.55 6.67 11.35; O121 0.62 4.21 11.31; O122 -0.28 8.88 11.31; O124 4.21 7.32 11.31; H135 1.95 6.38 12.18; H141 0.79 4.47 12.22; H142 -0.11 9.14 12.22; H144 4.38 7.58 12.22"}, "after_the_step": {"moving_atoms": "Al₂SiC₄H₁₅NO₄", "modes_given": "46 of 81", "bands": [{"assignment": "O–H stretch of weakly hydrogen-bonded OH on two Al", "at": "O124", "modes": 1, "harmonic_per_cm": {"r²SCAN+rVV10": 3893, "rev-vdW-DF2": 3755, "PBEsol": 3750}, "with_anharmonicity_per_cm": 3704, "harmonic_with_D_per_cm": 2834, "bond_Å": {"r²SCAN+rVV10": 0.955, "rev-vdW-DF2": 0.966, "PBEsol": 0.967}, "force_constant_eV_per_Å2": 51.5, "hydrogen_bond": "2.26 Å from H to C"}, {"assignment": "O–H stretch of weakly hydrogen-bonded OH on two Al", "at": "O122", "modes": 1, "harmonic_per_cm": {"r²SCAN+rVV10": 3856, "rev-vdW-DF2": 3722, "PBEsol": 3723}, "with_anharmonicity_per_cm": 3667, "harmonic_with_D_per_cm": 2806, "bond_Å": {"r²SCAN+rVV10": 0.957, "rev-vdW-DF2": 0.968, "PBEsol": 0.969}, "force_constant_eV_per_Å2": 50.5, "hydrogen_bond": "2.36 Å from H to C"}, {"assignment": "O–H stretch of hydrogen-bonded OH on two Al", "at": "O121", "modes": 1, "harmonic_per_cm": {"r²SCAN+rVV10": 3152, "rev-vdW-DF2": 3022}, "with_anharmonicity_per_cm": 2854, "harmonic_with_D_per_cm": 2301, "bond_Å": {"r²SCAN+rVV10": 0.99, "rev-vdW-DF2": 1.003, "PBEsol": 1.012}, "force_constant_eV_per_Å2": 34.5, "hydrogen_bond": "1.68 Å from H to N"}, {"assignment": "antisymmetric C–H stretch of CH₃ on N", "at": "C164 C166", "modes": 2, "harmonic_per_cm": {"r²SCAN+rVV10": 3111, "rev-vdW-DF2": 3024, "PBEsol": 3029}, "range_per_cm": [3095, 3115], "with_anharmonicity_per_cm": 2977, "harmonic_with_D_per_cm": 2301, "normal_intensity_km_per_mol": {"r²SCAN+rVV10": 1.1, "rev-vdW-DF2": 6.4, "PBEsol": 0.3}, "in_plane_intensity_km_per_mol": {"PBEsol": 13}, "bond_Å": {"r²SCAN+rVV10": 1.091, "rev-vdW-DF2": 1.1, "PBEsol": 1.103}, "force_constant_eV_per_Å2": 30.1}, {"assignment": "antisymmetric C–H stretch of CH₃ on Si", "at": "C156 C160", "modes": 4, "harmonic_per_cm": {"r²SCAN+rVV10": 3088, "rev-vdW-DF2": 3001, "PBEsol": 3027}, "range_per_cm": [3075, 3111], "with_anharmonicity_per_cm": 2959, "harmonic_with_D_per_cm": 2282, "normal_intensity_km_per_mol": {"r²SCAN+rVV10": 11, "rev-vdW-DF2": 4.5, "PBEsol": 19}, "in_plane_intensity_km_per_mol": {"PBEsol": 26}, "bond_Å": {"r²SCAN+rVV10": 1.094, "rev-vdW-DF2": 1.103, "PBEsol": 1.104}, "force_constant_eV_per_Å2": 30.0}, {"assignment": "symmetric C–H stretch of CH₃ on Si", "at": "C156 C160", "modes": 2, "harmonic_per_cm": {"r²SCAN+rVV10": 3005, "rev-vdW-DF2": 2926, "PBEsol": 2940}, "with_anharmonicity_per_cm": 2877, "harmonic_with_D_per_cm": 2159, "normal_intensity_km_per_mol": {"r²SCAN+rVV10": 5.2, "rev-vdW-DF2": 4.6, "PBEsol": 0.7}, "in_plane_intensity_km_per_mol": {"PBEsol": 10}, "bond_Å": {"r²SCAN+rVV10": 1.095, "rev-vdW-DF2": 1.104, "PBEsol": 1.104}, "force_constant_eV_per_Å2": 29.9}, {"assignment": "antisymmetric C–H stretch of CH₃ on N", "at": "C164 C166", "modes": 2, "harmonic_per_cm": {"r²SCAN+rVV10": 2991, "rev-vdW-DF2": 2906, "PBEsol": 2931}, "range_per_cm": [2988, 3001], "with_anharmonicity_per_cm": 2856, "harmonic_with_D_per_cm": 2214, "in_plane_intensity_km_per_mol": {"PBEsol": 86}, "bond_Å": {"r²SCAN+rVV10": 1.1, "rev-vdW-DF2": 1.109, "PBEsol": 1.109}, "force_constant_eV_per_Å2": 27.8}, {"assignment": "symmetric C–H stretch of CH₃ on N", "at": "C164 C166", "modes": 2, "harmonic_per_cm": {"r²SCAN+rVV10": 2943, "rev-vdW-DF2": 2859, "PBEsol": 2867}, "range_per_cm": [2940, 2945], "with_anharmonicity_per_cm": 2807, "harmonic_with_D_per_cm": 2117, "in_plane_intensity_km_per_mol": {"PBEsol": 87}, "bond_Å": {"r²SCAN+rVV10": 1.1, "rev-vdW-DF2": 1.11, "PBEsol": 1.111}, "force_constant_eV_per_Å2": 27.6}, {"assignment": "antisymmetric deformation of CH₃ on N", "at": "C164 C166", "share_percent": 71, "mixed_with": "antisymmetric deformation of CH₃ on Si (22%)", "modes": 4, "harmonic_per_cm": {"r²SCAN+rVV10": 1492, "rev-vdW-DF2": 1449, "PBEsol": 1426}, "range_per_cm": [1473, 1509], "by_field_per_cm": {"normal": 1500, "in_plane": 1489}, "harmonic_with_D_per_cm": 1073, "normal_intensity_km_per_mol": {"r²SCAN+rVV10": 13, "rev-vdW-DF2": 12, "PBEsol": 15}, "in_plane_intensity_km_per_mol": {"PBEsol": 42}}, {"assignment": "antisymmetric deformation of CH₃ on Si", "at": "C156 C160", "share_percent": 74, "mixed_with": "antisymmetric deformation of CH₃ on N (20%)", "modes": 4, "harmonic_per_cm": {"r²SCAN+rVV10": 1469, "rev-vdW-DF2": 1427, "PBEsol": 1402}, "range_per_cm": [1445, 1475], "harmonic_with_D_per_cm": 1060, "normal_intensity_km_per_mol": {"r²SCAN+rVV10": 0.2, "rev-vdW-DF2": 0.1, "PBEsol": 0.1}, "in_plane_intensity_km_per_mol": {"PBEsol": 12}}, {"assignment": "umbrella of CH₃ on N", "at": "C164 C166", "modes": 2, "harmonic_per_cm": {"r²SCAN+rVV10": 1434, "rev-vdW-DF2": 1395, "PBEsol": 1370}, "range_per_cm": [1426, 1452], "harmonic_with_D_per_cm": 1076, "normal_intensity_km_per_mol": {"r²SCAN+rVV10": 0.4, "rev-vdW-DF2": 0.4, "PBEsol": 0.3}, "in_plane_intensity_km_per_mol": {"PBEsol": 3.4}}, {"assignment": "rock of CH₃ on N", "at": "C164 C166", "share_percent": 61, "mixed_with": "antisymmetric deformation of CH₃ on N (18%)", "modes": 1, "harmonic_per_cm": {"r²SCAN+rVV10": 1293, "rev-vdW-DF2": 1252, "PBEsol": 1242}, "harmonic_with_D_per_cm": 1196, "normal_intensity_km_per_mol": {"r²SCAN+rVV10": 4.7, "rev-vdW-DF2": 4.3, "PBEsol": 5.1}, "in_plane_intensity_km_per_mol": {"PBEsol": 46}}, {"assignment": "umbrella of CH₃ on Si", "at": "C156 C160", "modes": 2, "harmonic_per_cm": {"r²SCAN+rVV10": 1247, "rev-vdW-DF2": 1218, "PBEsol": 1187}, "range_per_cm": [1243, 1252], "by_field_per_cm": {"normal": 1251, "in_plane": 1246}, "harmonic_with_D_per_cm": 995, "normal_intensity_km_per_mol": {"r²SCAN+rVV10": 19, "rev-vdW-DF2": 17, "PBEsol": 19}, "in_plane_intensity_km_per_mol": {"PBEsol": 41}}, {"assignment": "antisymmetric N–C stretch of CH₃ on N", "at": "C164 C166", "share_percent": 38, "mixed_with": "bend of OH on two Al (25%); rock of CH₃ on N (17%)", "modes": 1, "harmonic_per_cm": {"r²SCAN+rVV10": 1199, "rev-vdW-DF2": 1174, "PBEsol": 1198}, "normal_intensity_km_per_mol": {"r²SCAN+rVV10": 0.2, "rev-vdW-DF2": 0.2, "PBEsol": 1.2}, "in_plane_intensity_km_per_mol": {"PBEsol": 190}, "bond_Å": {"r²SCAN+rVV10": 1.456, "rev-vdW-DF2": 1.461, "PBEsol": 1.453}, "force_constant_eV_per_Å2": 20.2}, {"assignment": "rock of CH₃ on N", "at": "C164 C166", "share_percent": 52, "mixed_with": "bend of OH on two Al (20%); antisymmetric N–C stretch of CH₃ on N (15%)", "modes": 2, "harmonic_per_cm": {"r²SCAN+rVV10": 1174, "rev-vdW-DF2": 1147, "PBEsol": 1156}, "range_per_cm": [1156, 1180], "harmonic_with_D_per_cm": 908, "normal_intensity_km_per_mol": {"r²SCAN+rVV10": 2.6, "rev-vdW-DF2": 2.9, "PBEsol": 1.9}, "in_plane_intensity_km_per_mol": {"PBEsol": 42}}, {"assignment": "rock of CH₃ on N", "at": "C164 C166", "share_percent": 76, "modes": 2, "harmonic_per_cm": {"r²SCAN+rVV10": 1091, "rev-vdW-DF2": 1061, "PBEsol": 1054}, "range_per_cm": [1085, 1113], "harmonic_with_D_per_cm": 840, "normal_intensity_km_per_mol": {"r²SCAN+rVV10": 0.0, "rev-vdW-DF2": 0.0, "PBEsol": 0.0}, "in_plane_intensity_km_per_mol": {"PBEsol": 17}}, {"assignment": "bend of OH on two Al", "at": "O121", "share_percent": 48, "mixed_with": "symmetric N–C stretch of CH₃ on N (25%); rock of CH₃ on N (16%)", "modes": 1, "harmonic_per_cm": {"r²SCAN+rVV10": 1010, "rev-vdW-DF2": 1001, "PBEsol": 1024}}, {"assignment": "symmetric N–C stretch of CH₃ on N", "at": "C164 C166", "share_percent": 41, "mixed_with": "bend of OH on two Al (34%); rock of CH₃ on N (16%)", "modes": 1, "harmonic_per_cm": {"r²SCAN+rVV10": 980, "rev-vdW-DF2": 958, "PBEsol": 973}, "normal_intensity_km_per_mol": {"r²SCAN+rVV10": 15, "rev-vdW-DF2": 22, "PBEsol": 25}, "in_plane_intensity_km_per_mol": {"PBEsol": 38}, "bond_Å": {"r²SCAN+rVV10": 1.456, "rev-vdW-DF2": 1.461, "PBEsol": 1.453}, "force_constant_eV_per_Å2": 20.2}, {"assignment": "Si–O stretch of O on two Al and Si", "at": "O114", "share_percent": 70, "modes": 1, "harmonic_per_cm": {"r²SCAN+rVV10": 919, "rev-vdW-DF2": 888, "PBEsol": 896}, "harmonic_with_D_per_cm": 906, "bond_Å": {"r²SCAN+rVV10": 1.643, "rev-vdW-DF2": 1.657, "PBEsol": 1.652}, "force_constant_eV_per_Å2": 23.2}, {"assignment": "bend of OH on two Al", "at": "O122 O124", "share_percent": 61, "mixed_with": "rock of CH₃ on Si (26%)", "coupling_percent": 4, "modes": 2, "harmonic_per_cm": {"r²SCAN+rVV10": 851, "rev-vdW-DF2": 826, "PBEsol": 813}, "harmonic_with_D_per_cm": 674}, {"assignment": "rock of CH₃ on Si", "at": "C156 C160", "share_percent": 61, "modes": 4, "harmonic_per_cm": {"r²SCAN+rVV10": 803, "rev-vdW-DF2": 782, "PBEsol": 769}, "range_per_cm": [744, 834], "by_field_per_cm": {"normal": 812, "in_plane": 802}, "harmonic_with_D_per_cm": 689}, {"assignment": "Al–O stretch of OH on two Al", "at": "O124", "share_percent": 61, "coupling_percent": 6, "modes": 1, "harmonic_per_cm": {"r²SCAN+rVV10": 660, "rev-vdW-DF2": 644, "PBEsol": 640}, "bond_Å": {"r²SCAN+rVV10": 1.812, "rev-vdW-DF2": 1.823, "PBEsol": 1.822}, "force_constant_eV_per_Å2": 11.2}, {"assignment": "Si–N stretch of N on two C and Si", "at": "N165", "share_percent": 31, "modes": 1, "harmonic_per_cm": {"r²SCAN+rVV10": 618, "rev-vdW-DF2": 598, "PBEsol": 601}, "in_plane_intensity_km_per_mol": {"PBEsol": 1.3}, "bond_Å": {"r²SCAN+rVV10": 1.76, "rev-vdW-DF2": 1.776, "PBEsol": 1.774}, "force_constant_eV_per_Å2": 16.2}], "strongest_left_out_for_their_coupling": ["Al–O stretch of OH on two Al", "bend of OH on two Al", "skeletal bend at Al on six O", "antisymmetric Al–O stretch of OH on two Al", "skeletal bend at Si on two C, N and O", "torsion of CH₃ on Si"], "agreement": "rev-vdW-DF2's wavenumbers lie a mean 2.8% below r²SCAN+rVV10's, and it agrees on the order of 55 of 56 pairs of bands 20 to 200 cm⁻¹ apart. PBEsol's wavenumbers lie a mean 2.8% below r²SCAN+rVV10's, and it agrees on the order of 51 of 52 pairs of bands 20 to 200 cm⁻¹ apart.", "positions_Å": "Al100 1.80 5.16 10.17; Al110 2.67 7.78 10.50; O114 1.63 6.67 11.56; O121 0.63 4.20 11.27; O122 -0.28 8.88 11.30; O124 4.26 7.32 11.26; H141 0.80 4.44 12.22; H142 -0.16 9.19 12.20; H144 4.48 7.46 12.17; Si155 1.65 6.59 13.20; C156 3.31 6.85 14.01; H157 3.64 7.89 13.90; H158 3.19 6.67 15.09; H159 4.10 6.18 13.66; C160 0.53 7.85 14.01; H161 0.55 7.69 15.10; H162 -0.51 7.80 13.69; H163 0.92 8.86 13.82; C164 2.00 4.04 14.31; N165 1.08 5.02 13.77; C166 -0.26 4.87 14.32; H167 1.60 3.03 14.15; H168 2.96 4.10 13.79; H169 2.17 4.17 15.39; H170 -0.58 3.82 14.23; H171 -0.98 5.48 13.76; H172 -0.31 5.14 15.39"}, "difference_spectrum": {"about": "r²SCAN+rVV10's harmonic spectrum of the moving groups alone, after the step less before, for a field along the normal, with Gaussian lines 20 cm⁻¹ wide at half height. These are its largest peaks above 1050 cm⁻¹ that come from the bands given, each as the km/mol of one line of the same height. A band that only shifts makes a loss beside a gain, though one of the two can be too low or too weak to be listed. Gases aren't included. Nor are any groups that were held, whose intensities can change by as much or more, as an adsorbate screens or turns them.", "peaks": [{"per_cm": 3893, "mostly": "O–H stretch of weakly hydrogen-bonded OH on two Al"}, {"per_cm": 3868, "mostly": "O–H stretch of OH on two Al"}, {"per_cm": 3850, "mostly": "O–H stretch of weakly hydrogen-bonded OH on two Al"}, {"per_cm": 3806, "mostly": "O–H stretch of OH on two Al"}, {"per_cm": 3152, "mostly": "O–H stretch of hydrogen-bonded OH on two Al"}, {"per_cm": 3109, "gain": 2.8, "mostly": "antisymmetric C–H stretch of CH₃ on Si"}, {"per_cm": 3081, "gain": 8.3, "mostly": "antisymmetric C–H stretch of CH₃ on Si"}, {"per_cm": 2989, "gain": 16, "mostly": "antisymmetric C–H stretch of CH₃ on N"}, {"per_cm": 2945, "gain": 150, "mostly": "symmetric C–H stretch of CH₃ on N"}, {"per_cm": 1506, "gain": 7.7, "mostly": "antisymmetric deformation of CH₃ on N"}, {"per_cm": 1293, "gain": 4.7, "mostly": "rock of CH₃ on N"}, {"per_cm": 1251, "gain": 18, "mostly": "umbrella of CH₃ on Si"}], "held_groups": "By PBEsol's forces in fields of ±0.1 V/Å, and with each bond as a local mode, the held bonds' stretches' summed normal intensity goes from 85 to 63 km/mol for 17 O–H."}, "run_times": ["r²SCAN+rVV10 relaxation in VASP, after a rough warm-up in PBEsol, 2 runs (154 to 171 atoms): 2,614 to 3,582 s each on 32 vCPUs (AMD EPYC).", "r²SCAN+rVV10 force constants and dipole derivatives by finite differences in VASP, after a rough warm-up in PBEsol, 11 runs (154 to 171 atoms): 2,126 to 8,201 s each on 32 vCPUs (AMD EPYC).", "rev-vdW-DF2 relaxation in VASP, after a rough warm-up in PBEsol, 2 runs (154 to 171 atoms): 1,733 to 2,894 s each on 16 vCPUs (AMD EPYC).", "rev-vdW-DF2 force constants and dipole derivatives by finite differences in VASP, after a rough warm-up in PBEsol, 8 runs (154 to 171 atoms): 1,138 to 7,789 s each on 16 vCPUs (AMD EPYC).", "PBEsol relaxation in VASP, after a rough warm-up in PBEsol, 2 runs (154 to 171 atoms): 1,087 to 1,448 s each on 16 vCPUs (AMD EPYC, Intel Xeon).", "PBEsol force constants and dipole derivatives by finite differences in VASP, after a rough warm-up in PBEsol, 8 runs (154 to 171 atoms): 1,126 to 4,940 s each on 16 vCPUs (AMD EPYC, Intel Xeon).", "PBEsol Born charges by perturbation theory in VASP, after a rough warm-up in PBEsol, 2 runs (154 to 171 atoms): 4,507 to 5,050 s each on 16 vCPUs (AMD EPYC, Intel Xeon).", "PBEsol forces in two fields along the normal in VASP, after a rough warm-up in PBEsol, 2 runs (154 to 171 atoms): 393 to 464 s each on 16 vCPUs (AMD EPYC)."]}